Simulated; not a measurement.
{"formula": "Na2Li2B2O5", "space_group": "Cmcm", "property": "lattice thermal conductivity", "of": {"temperature_K": 600}, "method": {"name": "the phonons' Boltzmann equation with three-phonon, four-phonon and isotope scattering, and wave-like tunnelling between branches, on forces from r²SCAN", "program": "The DFT code, phono3py 4.13 and FourPhonon 1.3, with our own scripts for the force constants", "known_error": "In our tests near 300 K, some in PBEsol, crystals that were too anharmonic for this method or had imaginary modes came out at 0.3 to 4 times the measured value."}, "notes": ["An element's sites are numbered in the order in which the structure lists them.", "Wavevectors q are in the reciprocal axes of the conventional cell. After ≡ comes the shortest equivalent one.", "The remaining notes are on the crystal's structure and ground state.", "The gap in r²SCAN is typically 20 to 30% too narrow, by our tests."], "caution": "Some of these results are doubtful; see the notes after them.", "values": {"conductivity_W_per_m_K": null}, "structure": {"cell": {"a": 3.275, "b": 9.978, "c": 13.365}, "sites": [["Na", "4a", 0, 0, 0], ["Na", "4c", 0, 0.1235, 0.25], ["Li", "8f", 0, 0.2899, 0.5688], ["B", "8f", 0, 0.4105, 0.1523], ["O", "4c", 0, 0.3552, 0.25], ["O", "8f", 0, 0.3179, 0.0764], ["O", "8f", 0, 0.4561, 0.6355]], "relaxed_in": "r²SCAN", "starting_structure": "a measured one from the Crystallography Open Database"}, "ground_state": {"method": "r²SCAN", "program": "dft", "energy_above_hull_meV_per_atom": 0, "magnetic_order": "none"}, "notes_on_the_results": {"notes": ["The conductivity isn't settled, since the calculation gives its phonons a mean width of 11.9% of their frequencies, which is too wide for the method, whose limit is 8%. That width may be the method's error, since the crystal has stiff bonds, with phonons up to 1506 cm⁻¹, and where such bonds swing, as in a molecular ion, this method can overstate four-phonon scattering. Without four-phonon scattering, whose calculated rates are unsure once they are so high, the mean width would be 5.1%. The fitted force constants give no imaginary phonon.", "The solution itself came to 1.79 W/(m K), as a mean over directions. That and the figures below may be far off, and count as no values. In our tests, crystals that were too anharmonic mostly came out at 0.4 to 0.9 times their measured conductivities, but CuI at 4 times. The force constants were fitted to the forces in 64 randomly displaced supercells, with Born charges found by perturbation theory with r²SCAN.", "By direction, the solution came to 2.02 W/(m K) along a, 1.59 along b and 1.74 along c.", "The heat capacity is 3.58 MJ/(m³ K). In displacements as large as classical thermal motion's, the cubic forces are 21% of the harmonic ones. The strongest bonds set that figure, which says little of a loosely held atom. Over all the modes, most of which carry little heat, the phonons' widths are on average 11.9% of their frequencies, and would be 5.1% without four-phonon scattering. Four-phonon collisions make 38% of the scattering of those that carry the heat.", "Half of the heat is carried by phonons below 128 cm⁻¹, and nine tenths below 650, in a spectrum that reaches 1506 and whose widest gap runs from 852 to 1004. Half is carried by free paths of over 1.1 nm, in modes that hold 4.7% of the heat capacity. Half is carried by phonons that are faster than 3.0 km/s, and half by those that live longer than 0.34 ps. These medians follow whichever modes still carry the heat, so more scattering can raise them.", "By frequency, in steps of 200 cm⁻¹ from zero, the shares of the heat are 69, 14, 6, 3, 0, 1 and 4%, with 3% above 1400. By branch, counted from the lowest at each wavevector, the first 6 carry 14, 8, 7, 5, 8 and 3%, and the other 60 together 55%.", "These are the 8 modes with the largest shares of the heat on this mesh of 390 wavevectors, each with its number of equivalent wavevectors, its frequency, speed and lifetime, and their joint share: branch 5 at q = (0, 1/5, 1/3), ×4, 59 cm⁻¹, 5.6 km/s, 1.5 ps, 1.7%; branch 5 at q = (0, 1/5, 0), ×2, 57 cm⁻¹, 8.3 km/s, 1.4 ps, 1.6%; branch 1 at q = (1/13, 0, 1/3), ×4, 37 cm⁻¹, 4.2 km/s, 2.5 ps, 1.6%; branch 1 at q = (1/13, 1/5, 1/3), ×8, 50 cm⁻¹, 4.0 km/s, 1.4 ps, 1.4%; branch 2 at q = (1/13, 1/5, 0), ×4, 42 cm⁻¹, 4.1 km/s, 2.5 ps, 1.4%; branch 3 at q = (1/13, 0, 0), ×2, 46 cm⁻¹, 5.4 km/s, 2.2 ps, 1.3%; branch 7 at q = (1/13, 0, 1/3), ×4, 89 cm⁻¹, 8.5 km/s, 0.49 ps, 1.2%; branch 7 at q = (1/13, 1/5, 1/3), ×8, 96 cm⁻¹, 5.5 km/s, 0.56 ps, 1.1%. The modes nearest Γ also stand for the longer waves that the mesh misses, so their shares, and those of the lowest frequencies, depend on the mesh. The four-phonon rates are sampled at random, so the lifetime and share of a mode that is scattered mostly that way can be far off.", "It would be 70% higher without four-phonon scattering, 3% higher with one isotope of each element, and 3% lower by relaxation times, which treat every collision as resisting the flow. Tunnelling between modes gives 46% of it, or 0.82 W/(m K), which is left out of the shares of the heat above. Our own correction for the longest sound waves, which phono3py's mesh samples poorly, gives 3% of the conductivity. In grains of 100 nm, whose walls scatter every phonon, it is 1.76 W/(m K), or 98% as much. That includes 0.82 W/(m K) of tunnelling, which was calculated again with the walls' scattering added to the modes' widths. Of the heat in those grains, tunnelling aside, half is carried below 130 cm⁻¹ and nine tenths below 670, and the lowest three branches carry 28%. With tunnelling, the conductivity within such a grain is 1.99 W/(m K) along a, 1.57 along b and 1.73 along c. Tunnelling isn't calculated again for the mean values without four-phonon scattering and with one isotope of each element, but is held at 0.82 W/(m K).", "By the fitted force constants, the lowest optical mode at Γ is 43 cm⁻¹, moving the atoms mostly along a, with 93% of its kinetic energy on O (89% on O1); and the lowest mode of the waves that double the cell, at the zone-boundary point q = (1, 0, 0) ≡ (0, 1, 0), is 27 cm⁻¹, moving the atoms mostly along a, with 85% of its kinetic energy on O (63% on O1 and 15% on O3). Under 40 cm⁻¹ the fit can be off by tens of cm⁻¹, and can hide a weak instability. A mode can be low because its atoms are heavy, so these shares needn't show which atom is held most loosely.", "At 600 K its phonons are strongly damped. Heat then also shifts their frequencies, which is left out, and can change the value by a third or more. The widths and the four-phonon share may be too high, and the conductivity too low, since the crystal has stiff bonds, with phonons up to 1506 cm⁻¹, and where such bonds swing, as in a molecular ion, this method can overstate four-phonon scattering.", "In its harmonic spectrum, by frozen waves, a mode at Γ or on the zone's boundary is too soft, beside the calculation's noise, to be sure of its frequency or that it's real."]}, "run_times": {"this_property": ["Drawing of randomly displaced supercells: 2 s on 4 vCPUs (Intel Xeon).", "r²SCAN single point, 50 runs: from 5 s (110 atoms, 2 k-points) to 21 s (110 atoms, 12 k-points) on 16 vCPUs (AMD EPYC), summing to 8.0 min.", "r²SCAN single point, 18 runs: from 13 s to 21 s (both of those: 66 atoms, 6 k-points) on 4 vCPUs (AMD EPYC), summing to 4.9 min.", "r²SCAN DFPT permittivity and Born charges with their ground state (22 atoms, 48 k-points, further k-points of its own for the field's response): 13 s on 16 vCPUs (AMD EPYC).", "phono3py and FourPhonon, phonon Boltzmann transport with three-phonon scattering and randomly sampled four-phonon processes, after a fit of force constants to given forces (22 atoms, 390 three-phonon q-points): 5.5 min on 16 vCPUs (Intel Xeon).", "Together these used 4.0 vCPU-hours."]}}